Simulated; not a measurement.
{"formula": "YCr6S8", "space_group": "R-3", "property": "orbital make-up of the electronic states", "method": {"name": "r²SCAN, with Löwdin's projections of the states", "program": "our DFT code", "known_error": "In our tests on 61 crystals, our DFT code and VASP agreed within 0.05 eV on a centre and 1 point on a share nine times in ten, but another choice of orbitals often changes a share by 10 to 60% of itself, and typically moves a centre by 0.1 eV, or by 0.3 for an early metal's d and 0.7 for a metal's p."}, "notes": ["Our DFT code projects the states on free atoms' orbitals, made orthogonal by Löwdin's method, and our own script averages over energy, so counts and shares are approximate.", "A shell's centre is the mean energy of the middle 80% of its filled states, over all its element's atoms, and its marks are the means around their 10% and 90% points. Its count includes its share of the bonds, so a formally empty shell has one too.", "Energies are from the Fermi level, and states are counted down to −17 eV. A shell may have gaps between its marks, so its centre is a mean and needn't be a level. Weight in a distant band can pull a mark far out, and the centre too.", "Densities of states are of both spins, and are converged to about 5%, except beside narrow peaks and in dips. Those at the Fermi level are averaged over about 0.1 eV, so beside a steep edge they take in its tail.", "The rest of the states lies in shells that aren't named, such as most elements' outer s, or in no orbital, as between the atoms. Most metals' empty p shells aren't projected on, so their neighbours' counts and shares take in part of that weight.", "The d shell of Y is wide enough to take in part of the neighbours' states, so its weight in the filled states and at the Fermi level can be too high.", "The remaining notes are on the crystal's structure and ground state.", "r²SCAN can give a metal moments that are too large, or that the real one lacks, and can choose the wrong order.", "r²SCAN's large moments on Cr made several metals' volumes over 5% too large in our tests.", "r²SCAN puts the magnetic metals Cr, Fe and Co too low in energy beside many of their compounds, so this crystal's energy above the hull may be too high."], "caution": "The crystal's structure or ground state is in some doubt; see the notes after the results.", "structure": {"cell": {"a": 9.122, "c": 11.152}, "sites": [["Y", "3a", 0, 0, 0], ["Cr", "18f", 0.0236, 0.1942, 0.3919], ["S", "6c", 0, 0, 0.2446], ["S", "18f", 0.0102, 0.3912, 0.2512]], "relaxed_in": "r²SCAN", "starting_structure": "a guess, made by putting other elements into another crystal's structure, and relaxing or resizing it with learned potentials"}, "values": {"filled_shells": {"Y 4d": {"electrons_per_atom": 1.6, "centre_eV": null, "lower_mark_eV": null, "upper_mark_eV": -1.4}, "Cr 3d": {"electrons_per_atom": 4.9, "centre_eV": -2.64, "lower_mark_eV": -5.9, "upper_mark_eV": -0.9}, "S 3p": {"electrons_per_atom": 4.7, "centre_eV": -4.24, "lower_mark_eV": -6.1, "upper_mark_eV": -1.9}}, "states_at_the_fermi_level_per_eV_per_atom": 0.17, "mean_states_per_eV_per_atom_in_ranges_from_the_fermi_level": {"−1.5 to 0 eV": 0.42, "−0.3 to 0 eV": 0.52, "0 to 0.3 eV": 0.22, "0 to 1.5 eV": 0.44}, "shares_at_the_fermi_level_percent": {"Cr 3d": 71, "S 3p": 20, "Y 4d": 3, "the rest": 6}, "states_at_the_fermi_level_per_eV_per_atom_of_its_element": {"Y 4d": 0.07, "Cr 3d": 0.3, "S 3p": 0.063}}, "ground_state": {"method": "r²SCAN", "program": "our DFT code", "energy_above_hull_meV_per_atom": 79, "magnetic_order": "antiferromagnetic"}, "notes_on_the_results": {"notes": ["Part of Y 4d lies far down, among the s bands, which pull its lower mark down to −13.0 eV, and can pull its centre too, which comes out at −5.00 eV, so neither is given as a value.", "Within 1.5 eV of the Fermi level the density of states, per eV and atom and averaged over about 0.1 eV, is highest (1.01) at −1.35 eV. It stays above half of that from −2.28 to −1.02 eV, which reaches beyond those 1.5 eV. Unaveraged, it is under 0.002, as in a gap or a very light band, from about −0.97 to −0.43 eV.", "The remaining notes are on the crystal's structure and ground state.", "A non-collinear magnetic order, of which none was calculated, is likely to be lower.", "In its magnetic order, a distortion strains the crystal by up to 1.3% and shifts atoms by up to 0.07 Å, which is averaged out in the structure that is given.", "The ground state's bands, in r²SCAN, touch or overlap only slightly, and that functional can close a real gap."]}, "run_times": {"this_property": ["Our DFT code, r²SCAN single point with density of states (30 atoms, 150 k-points, 810-point k-mesh for the density of states, spin-polarised): 5.6 min on 16 vCPUs (AMD EPYC)."]}}